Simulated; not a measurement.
{"formula": "Zn4P6N12S", "space_group": "I-43m", "property": "point defect", "of": {"defect": "Al on Zn's site"}, "method": {"name": "r²SCAN supercell at one k-point, searched from several starting structures in PBEsol, corrected for its size, and set against HSE06's band edges", "program": "VASP 6.6.1, with our DFT code for the band edges and the permittivity, and pydefect 0.10.1 for the correction"}, "notes": ["Charges from +1 to −1 were calculated, in a supercell of 92 atoms whose images lie 11.6 Å apart. There, at one mean-value k-point, away from Γ, VASP relaxed twelve defect structures with PBEsol, and then, with r²SCAN, the best at each charge that the defect held. A relaxation stops, often at its first step in the second functional, once it is predicted to gain under 4 meV more in the first or 8 meV in the second, and that gain is counted. One that runs out of steps may have up to 50 meV left. The size correction (after Kumagai and Oba) uses a static permittivity of 8.1.", "The remaining notes are on the crystal's structure and ground state.", "The gap in r²SCAN is typically 20 to 30% too narrow, by our tests."], "caution": "Some of these results are doubtful; see the notes after them.", "structure": {"cell": {"a": 8.176}, "sites": [["Zn", "8c", 0.1658, 0.1658, 0.1658], ["P", "12d", 0.25, 0.5, 0], ["N", "24g", 0.1401, 0.1401, 0.41], ["S", "2a", 0, 0, 0]], "relaxed_in": "r²SCAN", "starting_structure": "a calculated one from the Materials Project"}, "values": {"host_band_gap_eV": 5.83, "stable_charges": [1, 0, -1], "transition_levels": [{"charges": "+1/0", "above_valence_band_eV": 4.97, "below_conduction_band_eV": 0.85, "kind": "electron localised at the defect"}, {"charges": "0/-1", "above_valence_band_eV": 5.05, "below_conduction_band_eV": 0.78}], "formation_energy_with_fermi_level_at_valence_band_top_eV": {"+1": -2.77, "0": 2.2, "-1": 7.25}, "formation_energy_with_fermi_level_in_mid_gap_eV": 0.14, "growth_for_these_energies": {"chemical_potentials_from_elements_at_0_K_eV": {"Al": -2.36, "Zn": -0.99}, "in_equilibrium_with": ["elemental P", "solid ZnS from the Materials Project", "solid AlN from the Materials Project", "solid ZnP₂ from the Materials Project"]}, "unpaired_electrons": {"+1": 0, "0": 1, "-1": 0}, "capture_of_a_carrier": {"charge_before": 0, "captures": "hole", "zero_phonon_line_eV": 4.97, "relaxation_energy_eV": 1.38, "mean_phonon_energy_meV": 48, "huang_rhys_factor": 28.8, "classical_barrier_to_nonradiative_capture_eV": 2.34, "emission_peak_if_radiative_eV": 3.59, "emission_width_at_300_K_eV": 0.71}}, "ground_state": {"method": "r²SCAN", "program": "our DFT code", "energy_above_hull_meV_per_atom": 0, "magnetic_order": "none"}, "notes_on_the_results": {"notes": ["Aligned by the mean electrostatic potential, HSE06's valence-band top lies 0.68 eV below r²SCAN's, and its conduction-band bottom 0.34 eV above r²SCAN's, whose gap is 4.81 eV with the supercell's settings. Unless it is said below, a deep level stays put while those edges move, so its depth changes by that edge's shift.", "At the level (+1/0) the electron is localised on a single Zn (one with 3 N and 1 S neighbours). Its energy is taken from the orbital that it fills, in the distorted cell with that orbital empty, since r²SCAN would spread it out, and moves with the conduction-band bottom from r²SCAN to HSE06.", "At a charge of +1, it has 3 N at 1.90 Å and 1 S at 2.34 Å, where Zn had 3 N at 2.02 Å and 1 S at 2.35 Å. At a charge of −1, it has 3 N at 1.97 Å, where Zn had 3 N at 2.02 Å and 1 S at 2.35 Å (of which 1 S is now 4.13 Å away), and lies 1.7 Å off the site. At a charge of 0 the defect has the localised electron. 54% of its orbital is on one Zn, with 19% on one S nearby. The Zn's 3 bonds to N, of 2.02 Å, lengthen by between 0.13 and 0.16 Å, and its bond to S, of 2.42 Å, lengthens by 0.40 Å.", "By these energies the crystal can't form from N₂ at 1000 K and 1 bar (−1.03 eV for N), so the growth that needs the least of that gas is taken, whether or not it is the best.", "At a charge of 0 the defect can capture a hole from the valence-band top, which frees 4.97 eV. The atoms then move, by 4.0 amu^½ Å in mass-weighted distance, and give 1.38 eV to phonons, so the emission peaks at 3.59 eV. Of that relaxation, 0.20 eV is the correction for the cell's size, mostly for the ions' polarisation beyond it. The motion and its forces are only those within the cell. By the forces that set off that motion, the phonons' mean energy is 48 meV, and so the Huang–Rhys factor is 29. That makes the band 0.60 eV wide at half its height in the cold, and 0.71 eV at 300 K. The two states' parabolas cross 2.3 eV up, which is the classical barrier to capture without light. Any error in HSE06's gap passes into these energies. Stiff modes rule the phonons' mean energy, so the Huang–Rhys factor is a lower bound. The hole is taken from its band's edge, though by this method it first traps itself in this crystal, by perhaps 0.22 eV, which would lower the zero-phonon line by as much. In our tests in GaN, this method's emission peaks were 0.15 to 0.9 eV too low.", "With the Fermi level less than 2.77 eV above the valence-band top its energy is below zero, so it would form until it had pushed the Fermi level back.", "The charge 0 is stable by only 0.04 eV, which is within this method's error, so it may not be stable at all. Only the nearest neighbours are listed, so longer bonds may be left out. HSE06 often makes so wide a gap too narrow, by a few tenths of an eV or, in the widest, by over 2 eV, so levels may lie further from one edge or both than is given, and one just inside the true gap may be missed. The edges' error also passes into the formation energies of charged states, and of those with a shallow or localised carrier."], "on_the_method": {"known_error": "Twenty donors' levels were 0.15 eV from measured ones on average, but the seven deeper than 0.1 eV were 0.4 off and the worst 1.4; formation energies were 0.5 eV off for Schottky and Frenkel pairs, nearly all in halides, and a like calculation of neutral oxygen vacancies was 0.8 eV off."}}, "run_times": {"this_property": ["Our DFT code, r²SCAN single point (23 atoms, 32 k-points): 10 s on 4 vCPUs (AMD EPYC).", "Our DFT code, HSE06 single point with band energies (23 atoms, 3×3×3 k-mesh, bands at 4 k-points): 62 s on 16 vCPUs (AMD EPYC).", "Our DFT code, r²SCAN single point with band energies (23 atoms, 4×4×4 k-mesh, bands at 4 k-points): 13 s on 4 vCPUs (AMD EPYC).", "Our DFT code, r²SCAN DFPT Γ-point phonons, permittivity and Born charges with their ground state (23 atoms, 32 k-points, further k-points of its own for the field's response): 43 s on 16 vCPUs (AMD EPYC).", "pydefect, finite-size charge corrections, 18 runs: 2 s each on 4 vCPUs (Intel Xeon), summing to 36 s.", "Its runs, timed or not, include those on the perfect crystal, and any on an element, but not those behind its hull of competing phases."]}}